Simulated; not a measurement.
{"formula": "K2AgSnBr6", "space_group": "I4/m", "property": "orbital make-up of the electronic states", "method": {"name": "r²SCAN+rVV10, with Löwdin's projections of the states", "program": "our DFT code", "known_error": "In our tests on 61 crystals, our DFT code and VASP agreed within 0.05 eV on a centre and 1 point on a share nine times in ten, but another choice of orbitals often changes a share by 10 to 60% of itself, and typically moves a centre by 0.1 eV, or by 0.3 for an early metal's d and 0.7 for a metal's p."}, "notes": ["Our DFT code projects the states on free atoms' orbitals, made orthogonal by Löwdin's method, and our own script averages over energy, so counts and shares are approximate.", "A shell's centre is the mean energy of the middle 80% of its filled states, over all its element's atoms, and its marks are the means around their 10% and 90% points. Its count includes its share of the bonds, so a formally empty shell has one too.", "Energies are from the Fermi level, and states are counted down to −12 eV, or −17 for K 3p, Sn 5s, Sn 5p and Br 4p. A shell may have gaps between its marks, so its centre is a mean and needn't be a level. Weight in a distant band can pull a mark far out, and the centre too.", "Densities of states are of both spins, and are converged to about 5%, except beside narrow peaks and in dips. Those at the Fermi level are averaged over about 0.1 eV, so beside a steep edge they take in its tail.", "The empty d shell of K isn't projected on, though those of Ca, Sr and Ba are. So the other atoms' figures take in part of that weight, and can read up to about a fifth higher than they would beside one of those three.", "The rest of the states lies in shells that aren't named, such as most elements' outer s, or in no orbital, as between the atoms. Most metals' empty p shells aren't projected on, so their neighbours' counts and shares take in part of that weight.", "These states are calculated without spin–orbit coupling, which would split Br 4p and Sn 5p."], "caution": "The crystal's structure or ground state is in some doubt; see the notes after the results.", "values": {"filled_shells": {"K 3p": {"electrons_per_atom": 6.0, "centre_eV": -13.99, "lower_mark_eV": -14.0, "upper_mark_eV": -13.9}, "Ag 4d": {"electrons_per_atom": 9.8, "centre_eV": -3.62, "lower_mark_eV": -4.8, "upper_mark_eV": -1.9}, "Sn 5s": {"electrons_per_atom": 1.6, "centre_eV": -6.42, "lower_mark_eV": -10.9, "upper_mark_eV": -0.4}, "Sn 5p": {"electrons_per_atom": 1.7, "centre_eV": null, "lower_mark_eV": null, "upper_mark_eV": -2.6}, "Br 4p": {"electrons_per_atom": 5.5, "centre_eV": -3.07, "lower_mark_eV": -4.9, "upper_mark_eV": -1.9}}, "states_at_the_fermi_level_per_eV_per_atom": 0.17, "mean_states_per_eV_per_atom_in_ranges_from_the_fermi_level": {"−1.5 to 0 eV": 0.14, "−0.3 to 0 eV": 0.17, "0 to 0.3 eV": 0.18, "0 to 1.5 eV": 0.067}, "shares_at_the_fermi_level_percent": {"Br 4p": 56, "Sn 5s": 30, "Ag 4d": 6, "Sn 5p": 2, "the rest": 6}, "states_at_the_fermi_level_per_eV_per_atom_of_its_element": {"Ag 4d": 0.11, "Sn 5s": 0.51, "Sn 5p": 0.027, "Br 4p": 0.16}}, "structure": {"cell": {"a": 7.559, "c": 11.11}, "sites": [["K", "4d", 0, 0.5, 0.25], ["Ag", "2a", 0, 0, 0], ["Sn", "2b", 0, 0, 0.5], ["Br", "4e", 0, 0, 0.251], ["Br", "8h", 0.1857, 0.3126, 0]], "relaxed_in": "r²SCAN+rVV10", "starting_structure": "a calculated one from the Open Quantum Materials Database"}, "ground_state": {"method": "r²SCAN+rVV10", "program": "our DFT code", "energy_above_hull_meV_per_atom": 37, "magnetic_order": "none"}, "notes_on_the_results": {"notes": ["Part of Sn 5p lies far down, among the s bands, which pull its lower mark down to −15.4 eV, and can pull its centre too, which comes out at −6.42 eV, so neither is given as a value.", "Within 1.5 eV of the Fermi level the density of states, per eV and atom and averaged over about 0.1 eV, is highest (0.56) at the lower end of that range. Within 1.5 eV of the Fermi level it is lowest (0.000) at the upper end of that range.", "The remaining notes are on the crystal's structure and ground state.", "In our runs, under 1% of the halogen-rich crystals that began from a measured structure were metals without moments. So the real crystal may distort, split its valences or take moments, and have a gap, though HSE06 seldom opened one in such a metal's own structure."]}, "run_times": {"this_property": ["Our DFT code, r²SCAN+rVV10 single point with density of states (10 atoms, 7×7×7 k-mesh, 12×12×12 k-mesh for the density of states): 45 s on 16 vCPUs (Intel Xeon)."]}}